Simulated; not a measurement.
{"material": "GaN with Zn on 8.33% of the cation sites and Ge on 8.33% of the cation sites, stress-free", "series": ["GaN with 4 Zn on cation sites and 4 X on cation sites, in a cell of 48 formula units, stress-free: the element X changes", "GaN with 4 X on cation sites and 4 Ge on cation sites, in a cell of 48 formula units, stress-free: the element X changes", "GaN with n Zn on cation sites and n Ge on cation sites, in a cell of 48 formula units, stress-free: the number n changes"], "method": "Plane-wave PAW DFT in our DFT code, with static nuclei, in a neutral periodic cell of 48 formula units, Ga40Zn4Ge4N48. Structures were searched with the learned potential PET-MAD, which also proposed the steps, and relaxed on r²SCAN+rVV10's forces at the k-point (¼, ¼, ¼). Values in r²SCAN, PBEsol and LDA are each relaxed again in that functional, on its own lattice, and HSE06's are single points on the r²SCAN+rVV10 structures. Energies, gaps and charges are taken on four k-points that include Γ, after a search for lower electronic states, which also tries spin in the main method, and in the others if the gap is narrow. A gap is between the last filled and the first empty level there, a defect's included. The smooth cutoff is centred at 570 eV, or 510 eV in HSE06. The cell's size and c/a are free, and it keeps its hexagonal or cubic shape. The cations are in one fixed quasi-random arrangement. Coordinations are Hoppe's effective ones, with their weighted bond lengths. The layered structure is the wurtzite's own cell, relaxed with each column's mean buckling held at zero, so it needn't be a minimum. Rock salt and zinc blende have a quasi-random arrangement of their own. Two cells' levels are lined up by the mean electrostatic potential at their N atoms. There is no vibrational, surface or interface energy.", "known_errors": ["The checks against measurements give mean differences, for r²SCAN+rVV10 unless another method is named. Our marks were set beforehand. A value's is in brackets, and changes between compositions or stresses have to be within 50% of their size, with 80% going the right way.", "The lattice constant a, against AlScN and GaScN films: 0.8% off on 13 values (mark 1%); the changes are 31% off; 9 of 9 go the right way. This met our marks.", "The ratio c/a, against AlScN, AlBN, GaScN and ZnMgO films: 0.9% off on 20 values (mark 1.5%); the changes are 33% off; 12 of 12 go the right way. This met our marks.", "The HSE06 gap, against AlScN, AlBN, AlYN and ZnMgO films: 12% off on 13 values (mark 10%); the changes are 39% off; 7 of 8 go the right way. This missed our marks.", "The dopant's share past which rock salt is lower than wurtzite, against where it first appears in films: 33% off on 4 values (mark 25%). This missed our marks. It's 49% against 35 to 40% in AlScN, 37% against 58% in ZnMgO, and 19% against 30% in AlCrN.", "Other dopants weren't checked, nor the effects of vacancies or strain.", "VASP's r²SCAN+rVV10 differs by 1% on 7 energies (of 339 meV per formula unit on average).", "In undoped crystals, on 33 energies (of 350 meV per formula unit on average), the differences from the RPA are 3% for r²SCAN+rVV10, 5% for r²SCAN, 9% for PBEsol, 6% for LDA and 4% for HSE06.", "A doped cell's stress-free phases are searched twice, the second time harder. So a lower form may remain.", "Another quasi-random arrangement of the dopants changed 36 energies between phases by 5% on average, and 27 meV per formula unit at most."], "energy_over_the_wurtzite_phase_meV_per_formula_unit": {"layered hexagonal (held flat)": {"r²SCAN+rVV10": 454.9, "r²SCAN": 461.2, "PBEsol": 431.2, "LDA": 448.1, "HSE06": 456.6, "methods_agree_on_the_sign": "yes"}, "rock salt": {"r²SCAN+rVV10": 834.5, "r²SCAN": 889.6, "PBEsol": 801.7, "LDA": 820.2, "HSE06": 897.1, "methods_agree_on_the_sign": "yes"}, "zinc blende": {"r²SCAN+rVV10": -7.4, "r²SCAN": -6.9, "PBEsol": -8.5, "LDA": -10.0, "HSE06": -2.3, "methods_agree_on_the_sign": "yes"}}, "lowest_of_these": {"r²SCAN+rVV10": "zinc blende", "r²SCAN": "zinc blende", "PBEsol": "zinc blende", "LDA": "zinc blende", "HSE06": "zinc blende"}, "changes": {"from": "GaN, stress-free", "the layered hexagonal (held flat) phase's energy over the wurtzite phase's, in meV per formula unit": {"r²SCAN+rVV10": -35.3, "r²SCAN": -34.2, "PBEsol": -36.9, "LDA": -38.9, "HSE06": -33.1, "methods_agree_on_the_sign": "yes"}, "the rock salt phase's energy over the wurtzite phase's, in meV per formula unit": {"r²SCAN+rVV10": -56.8, "r²SCAN": -57.5, "PBEsol": -58.8, "LDA": -60.4, "HSE06": -58.0, "methods_agree_on_the_sign": "yes"}, "the zinc blende phase's energy over the wurtzite phase's, in meV per formula unit": {"r²SCAN+rVV10": -21.1, "r²SCAN": -20.9, "PBEsol": -20.1, "LDA": -20.8, "HSE06": -21.2, "methods_agree_on_the_sign": "yes"}, "the wurtzite phase's gap, in eV": {"r²SCAN+rVV10": -0.64, "r²SCAN": -0.63, "PBEsol": -0.61, "LDA": -0.64, "HSE06": -0.6, "methods_agree_on_the_sign": "yes"}, "the wurtzite phase's last filled and first empty levels, in eV": {"HSE06": [0.44, -0.16]}}, "phases": {"wurtzite": {"search": "PET-MAD relaxed 51 starts, of which 51 kept this phase, and r²SCAN+rVV10 refined 2.", "r²SCAN+rVV10": {"a_A": 3.179, "c_A": 5.181, "c_over_a": 1.63, "mean_u": 0.3768, "least_and_most_buckling_of_a_column_A": [0.6, 0.67], "volume_per_cation_site_A3": 22.67, "by_element": {"Ga": {"coordination": 3.9, "bond_A": 1.941, "bader_charge_e": 1.67}, "Zn": {"coordination": 4.0, "bond_A": 2.014, "bader_charge_e": 1.12}, "Ge": {"coordination": 4.0, "bond_A": 1.882, "bader_charge_e": 2.06}, "N": {"coordination": 3.9, "bond_A": 1.94, "bader_charge_e": -1.66}}}, "r²SCAN": {"a_A": 3.186, "c_A": 5.192}, "PBEsol": {"a_A": 3.184, "c_A": 5.192}, "LDA": {"a_A": 3.154, "c_A": 5.146}, "gap_eV": {"r²SCAN+rVV10": 1.73, "r²SCAN": 1.73, "PBEsol": 1.28, "LDA": 1.49, "HSE06": 2.66}}, "layered hexagonal (held flat)": {"r²SCAN+rVV10": {"a_A": 3.303, "c_A": 4.696, "c_over_a": 1.422, "mean_u": 0.5, "least_and_most_buckling_of_a_column_A": [0.0, 0.0], "volume_per_cation_site_A3": 22.19, "by_element": {"Ga": {"coordination": 3.5, "bond_A": 1.939, "bader_charge_e": 1.7}, "Zn": {"coordination": 3.2, "bond_A": 1.976, "bader_charge_e": 1.14}, "Ge": {"coordination": 4.1, "bond_A": 1.912, "bader_charge_e": 2.12}, "N": {"coordination": 3.6, "bond_A": 1.939, "bader_charge_e": -1.69}}}, "r²SCAN": {"a_A": 3.304, "c_A": 4.736}, "PBEsol": {"a_A": 3.309, "c_A": 4.716}, "LDA": {"a_A": 3.279, "c_A": 4.668}, "gap_eV": {"r²SCAN+rVV10": 1.6, "r²SCAN": 1.56, "PBEsol": 1.13, "LDA": 1.37, "HSE06": 2.44}, "last_filled_and_first_empty_levels'_shifts_from_the_wurtzite_phase_eV": {"HSE06": [0.18, -0.04]}}, "rock salt": {"search": "PET-MAD relaxed 51 starts, of which 51 kept this phase, and r²SCAN+rVV10 refined 2.", "r²SCAN+rVV10": {"a_A": 4.215, "volume_per_cation_site_A3": 18.72, "by_element": {"Ga": {"coordination": 5.9, "bond_A": 2.104, "bader_charge_e": 1.76}, "Ge": {"coordination": 6.0, "bond_A": 2.033, "bader_charge_e": 2.13}, "Zn": {"coordination": 6.0, "bond_A": 2.185, "bader_charge_e": 1.23}, "N": {"coordination": 5.9, "bond_A": 2.102, "bader_charge_e": -1.75}}}, "r²SCAN": {"a_A": 4.224}, "PBEsol": {"a_A": 4.226}, "LDA": {"a_A": 4.187}, "gap_eV": {"r²SCAN+rVV10": 0.83, "r²SCAN": 0.82, "PBEsol": 0.28, "LDA": 0.29, "HSE06": 1.64}, "last_filled_and_first_empty_levels'_shifts_from_the_wurtzite_phase_eV": {"HSE06": [-0.07, -1.09]}}, "zinc blende": {"search": "PET-MAD relaxed 51 starts, of which 51 kept this phase, and r²SCAN+rVV10 refined 2.", "r²SCAN+rVV10": {"a_A": 4.491, "volume_per_cation_site_A3": 22.65, "by_element": {"Ga": {"coordination": 4.0, "bond_A": 1.942, "bader_charge_e": 1.66}, "Ge": {"coordination": 4.0, "bond_A": 1.877, "bader_charge_e": 2.05}, "Zn": {"coordination": 4.0, "bond_A": 2.012, "bader_charge_e": 1.11}, "N": {"coordination": 3.9, "bond_A": 1.941, "bader_charge_e": -1.64}}}, "r²SCAN": {"a_A": 4.501}, "PBEsol": {"a_A": 4.5}, "LDA": {"a_A": 4.458}, "gap_eV": {"r²SCAN+rVV10": 1.51, "r²SCAN": 1.51, "PBEsol": 1.09, "LDA": 1.3, "HSE06": 2.45}, "last_filled_and_first_empty_levels'_shifts_from_the_wurtzite_phase_eV": {"HSE06": [0.12, -0.09]}}}, "r²SCAN+rVV10_structure_of_the_wurtzite_phase": {"cell_A": [[9.537, 0.0, 0.0], [0.0, 11.012, 0.0], [0.0, 0.0, 10.362]], "fractional_positions": {"Ga": "0.9985 0.9990 0.9982; 0.1676 0.2489 0.9976; 0.0016 0.1659 0.2502; 0.1661 0.4137 0.2506; 0.0022 0.9993 0.5014; 0.1690 0.2466 0.5023; 0.9997 0.1666 0.7500; 0.1682 0.4161 0.7476; 0.0006 0.4995 0.9957; 0.1687 0.7504 0.9957; 0.9994 0.6664 0.2528; 0.1675 0.9193 0.2522; 0.0003 0.5015 0.5035; 0.1628 0.7537 0.5038; 0.0011 0.6678 0.7499; 0.1674 0.9171 0.7505; 0.3352 0.9988 0.9971; 0.5011 0.2504 0.9975; 0.3338 0.1657 0.2507; 0.4980 0.4142 0.2501; 0.4974 0.2465 0.5039; 0.3352 0.1645 0.7500; 0.3338 0.5010 0.9958; 0.4985 0.7498 0.9927; 0.5015 0.9215 0.2526; 0.5017 0.7542 0.5029; 0.4992 0.9165 0.7507; 0.8315 0.2499 0.9958; 0.6640 0.1655 0.2512; 0.6646 0.9996 0.5018; 0.8331 0.2464 0.5017; 0.6648 0.1668 0.7507; 0.8321 0.4169 0.7490; 0.6656 0.4998 0.9934; 0.8328 0.7517 0.9955; 0.8313 0.9208 0.2528; 0.6661 0.5001 0.5032; 0.8353 0.7529 0.5027; 0.6663 0.6670 0.7480; 0.8336 0.9176 0.7507", "Zn": "0.3330 0.0003 0.5033; 0.5001 0.4160 0.7505; 0.3340 0.6680 0.7494; 0.6668 0.0004 0.9984", "Ge": "0.3326 0.6645 0.2502; 0.3323 0.4981 0.5025; 0.8351 0.4157 0.2510; 0.6687 0.6669 0.2524", "N": "0.9990 0.9996 0.1878; 0.1665 0.2508 0.1870; 0.0005 0.1679 0.4373; 0.1696 0.4198 0.4385; 0.9999 0.0017 0.6884; 0.1663 0.2493 0.6890; 0.9994 0.1673 0.9393; 0.1672 0.4167 0.9378; 0.9950 0.4973 0.1902; 0.1719 0.7455 0.1912; 0.9986 0.6650 0.4379; 0.1614 0.9132 0.4351; 0.9998 0.4995 0.6888; 0.1606 0.7530 0.6869; 0.0005 0.6657 0.9411; 0.1656 0.9164 0.9409; 0.3339 0.9987 0.1871; 0.5003 0.2516 0.1884; 0.3328 0.1729 0.4345; 0.4954 0.4210 0.4385; 0.3326 0.9990 0.6956; 0.4996 0.2449 0.6869; 0.3336 0.1671 0.9399; 0.4990 0.4183 0.9471; 0.3317 0.5041 0.1918; 0.5010 0.7414 0.1928; 0.3331 0.6612 0.4337; 0.5044 0.9132 0.4356; 0.3279 0.4981 0.6769; 0.5064 0.7517 0.6848; 0.3326 0.6654 0.9451; 0.4959 0.9125 0.9381; 0.6673 0.0011 0.1935; 0.8326 0.2568 0.1897; 0.6661 0.1685 0.4384; 0.8337 0.4162 0.4320; 0.6679 0.0003 0.6887; 0.8338 0.2512 0.6875; 0.6669 0.1730 0.9366; 0.8339 0.4181 0.9387; 0.6728 0.5025 0.1933; 0.8278 0.7475 0.1901; 0.6683 0.6656 0.4319; 0.8338 0.9173 0.4398; 0.6730 0.5031 0.6850; 0.8340 0.7500 0.6882; 0.6670 0.6661 0.9390; 0.8390 0.9135 0.9363"}}, "run_times": ["one phase's search with PET-MAD, and its r²SCAN+rVV10 relaxations in our DFT code, 6 runs (96 atoms): 115 to 411 s each on 8 vCPUs (AMD EPYC 9755, Intel Xeon).", "one route's r²SCAN+rVV10 relaxations and elastic bands in our DFT code, with starts and steps from PET-MAD (96 atoms): 739 s on 8 vCPUs (AMD EPYC 9755).", "r²SCAN+rVV10 single points in our DFT code, with a search for lower electronic states and Bader charges (96 atoms): 716 s on 8 vCPUs (AMD EPYC 9755).", "the phases, bands and saddle relaxed again in r²SCAN, in our DFT code, with steps from PET-MAD (96 atoms): 782 s on 8 vCPUs (AMD EPYC 9755).", "r²SCAN single points in our DFT code, with a search for lower electronic states (96 atoms): 172 s on 8 vCPUs (AMD EPYC 9755).", "the phases, bands and saddle relaxed again in PBEsol, in our DFT code, with steps from PET-MAD (96 atoms): 425 s on 8 vCPUs (AMD EPYC 9755).", "PBEsol single points in our DFT code, with a search for lower electronic states (96 atoms): 187 s on 8 vCPUs (AMD EPYC 9755).", "the phases, bands and saddle relaxed again in LDA, in our DFT code, with steps from PET-MAD (96 atoms): 424 s on 8 vCPUs (AMD EPYC 9755).", "LDA single points in our DFT code, with a search for lower electronic states (96 atoms): 237 s on 8 vCPUs (AMD EPYC 9755).", "HSE06 single points in our DFT code, with a search for lower electronic states (96 atoms): 58 s on one H100."]}